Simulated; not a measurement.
{"formula": "TaMnIrGa", "space_group": "F-43m", "property": "magnetic ground state among collinear orders", "method": {"name": "r²SCAN", "program": "dft", "known_error": "On insulators without a U in our tests, it told rightly whether a magnet has a net moment or is an antiferromagnet in 124 of 135, missed measured ordered moments by 0.4 μB on average, and gave an order to 9 of 22 that really have none. Its competing phases and elements may have used any of our builds. Put on one zero, their energies agreed within 0.13 meV per atom in nine of ten, but about one magnetic run in fifty ended in another state."}, "notes": ["The values leave out spin–orbit coupling.", "In an intermetallic compound, boride, carbide or silicide of a transition metal, the gap in r²SCAN can be too wide as well as too narrow."], "values": {"magnetic_order": "none", "kind_of_order_is_decided_in_this_method": true, "net_moment_μB_per_formula_unit": 0.0}, "structure": {"cell": {"a": 6.085}, "sites": [["Ta", "4a", 0, 0, 0], ["Mn", "4c", 0.25, 0.25, 0.25], ["Ir", "4d", 0.75, 0.75, 0.75], ["Ga", "4b", 0.5, 0.5, 0.5]], "relaxed_in": "r²SCAN", "starting_structure": "a calculated one from the Open Quantum Materials Database"}, "ground_state": {"method": "r²SCAN", "program": "dft", "energy_above_hull_meV_per_atom": 75}, "notes_on_the_results": {"notes": ["This is the lowest state found from four collinear starts. With the two compared states relaxed and with the full k-points, this state lies 353 meV per Mn below parallel spins. Of the final runs with clear moments, the lowest is antiferromagnetic, with moments of up to 3.3 μB, and lies 96 meV per Mn above the ground state."]}}